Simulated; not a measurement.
{"formula": "Ag2RuF6", "space_group": "P4_2/mnm", "property": "effective masses", "method": {"name": "r²SCAN without spin–orbit coupling or phonons, as the bare bands' conductivity masses, averaged over each edge's carriers at 300 K", "program": "The DFT code and BoltzTraP2 26.3.1", "known_error": "We have no test on magnets or on bands as narrow as its electrons' and holes', whose masses depend strongly on the functional, and whose real carriers often hop as small polarons."}, "notes": ["A carrier's mass is the harmonic mean over directions.", "The distance to the next band is the least at one k-point, among the states within 0.1 eV of the edge.", "A density-of-states mass is that of one band with both spins which would hold as many carriers.", "The moments are held in their order, which a real crystal may have lost at 300 K. Another order, even of nearly the same energy, can halve or double a heavy mass.", "Values are capped at 50 mₑ. A heavier mass is only rough, and the interpolation's noise can make it far too light.", "Coordinates of k are in the reciprocal axes of the conventional cell.", "The remaining notes are on the crystal's structure and ground state.", "r²SCAN can choose the wrong magnetic order, or give one to a crystal that really has none."], "caution": "Some of these results are doubtful; see the notes after them.", "values": {"electron_mass_mₑ": 16, "electron_masses_by_direction_mₑ": {"in the ab plane": 11, "along c": "over 50"}, "electron_density_of_states_mass_mₑ": 15, "effective_density_of_conduction_states_at_300_K_per_cm3": 1.5e+21, "conduction_bottom_at": "near k = (0.33, 0.33, 0.11)", "distance_to_the_next_conduction_band_of_its_spin_eV": 0.0, "distance_to_the_conduction_bottom_of_the_other_spin_eV": 1.37, "hole_mass_mₑ": 4.9, "hole_masses_by_direction_mₑ": {"in the ab plane": 10, "along c": 2.4}, "hole_density_of_states_mass_mₑ": 5.8, "effective_density_of_valence_states_at_300_K_per_cm3": 3.5e+20, "valence_top_at": "Γ", "distance_to_the_next_valence_band_of_its_spin_eV": 0.1, "distance_to_the_valence_top_of_the_other_spin_eV": 0.48}, "structure": {"cell": {"a": 5.153, "c": 10.57}, "sites": [["Ag", "4e", 0, 0, 0.3356], ["Ru", "2a", 0, 0, 0], ["F", "4f", 0.2596, 0.2596, 0], ["F", "8j", 0.3202, 0.3202, 0.3627]], "relaxed_in": "r²SCAN", "starting_structure": "a calculated one from the Open Quantum Materials Database"}, "ground_state": {"method": "r²SCAN", "program": "dft", "energy_above_hull_meV_per_atom": 0, "magnetic_order": "ferromagnetic", "kind_of_order_is_decided_in_this_method": false}, "notes_on_the_results": {"notes": ["Electrons, whose edge lies at a point near k = (0.33, 0.33, 0.11): 10.7 mₑ in the ab plane and 980 along c, with a harmonic mean of 16.0. Their density-of-states mass, that of one band with both spins which would hold as many carriers as all their valleys do, is 15.2 mₑ. At the edge's own wavevector, the next band of its spin lies 0.07 eV higher. Among the states within 0.1 eV of the edge, that vertical distance falls to zero. The other spin's edge lies about 1.37 eV higher.", "The gap of these bands, 0.54 eV, is well under HSE06's, 2.22, so their edges may be other states than the real ones, or have other shapes.", "The remaining notes are on the crystal's structure and ground state.", "The magnetic order is undecided, since the lowest states are too close to rank with confidence.", "The gap depends on the order: in r²SCAN and on the same k-points, another state, with opposed spins and no net moment, has a gap that is 0.09 eV wider.", "Without a U, the gap in r²SCAN of a compound with moments on an open d shell can be several times too narrow.", "The ground state leaves out spin–orbit coupling, which is strong on Ru, and can change or remove the moments, and with them the order and any gap."]}, "run_times": {"this_property": ["r²SCAN single point with band energies, 6 runs (18 atoms, 128 k-points, spin-polarised): from 15 s (bands at 30 k-points) to 63 s (bands at 320 k-points) on 16 vCPUs (AMD EPYC), summing to 3.6 min.", "r²SCAN single point with band energies (18 atoms, 128 k-points, bands at 2 k-points, spin-polarised): 27 s on 4 vCPUs (AMD EPYC).", "BoltzTraP2, band interpolation and Boltzmann transport (18 atoms, 7 bands, 397 irreducible k-points): 17 s on 4 vCPUs (AMD EPYC).", "Together these used 60 vCPU-minutes."]}}